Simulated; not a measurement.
{"formula": "K2SiF6", "space_group": "P6_3mc", "property": "Pockels effect", "method": {"name": "r²SCAN perturbation theory for χ⁽²⁾, the Raman tensors, the Born charges and the vibrations at Γ, in a clamped cell at 0 K and at low optical frequency", "program": "The DFT code, with our own scripts for combining those by Veithen, Gonze and Ghosez's formula", "known_error": "In our tests on ten bulk crystals with gaps over 1.5 eV in r²SCAN, a main entry was typically 16% from the measured one and 0.6 to 1.3 times it, but three or four times off against films of AlN and GaN, and other entries were rougher."}, "notes": ["r is in Voigt's notation, with x along a and z along c. Symmetry gives the entries that aren't listed, and all change sign in the inverted crystal.", "Each largest value is over all polarisations of the light and directions of the field. The field's sense, which isn't given, is the one that makes r positive, and its parts' signs follow that.", "A field E changes the refractive index n by −n³rE/2.", "The remaining notes are on the crystal's structure and ground state.", "The gap of a halide in r²SCAN is typically 25 to 35% too narrow, by our tests."], "structure": {"cell": {"a": 5.596, "c": 9.142}, "sites": [["K", "2a", 0, 0, 0], ["K", "2b", "1/3", "2/3", 0.2214], ["Si", "2b", "1/3", "2/3", 0.8393], ["F", "6c", 0.1887, 0.8113, 0.7351], ["F", "6c", 0.4756, 0.5244, 0.9479]], "relaxed_in": "r²SCAN", "starting_structure": "a measured one from the Crystallography Open Database"}, "values": {"largest_r_pm_per_V": 0.32, "largest_n3r_pm_per_V": 0.85, "largest_n3r_over_the_permittivity_along_the_field_pm_per_V": 0.15, "of_the_largest_r": {"light_polarised": "at θ = 57° from z, at any φ", "field": "at θ = 38° from z and at the light's φ", "electrons_part_pm_per_V": 0.05, "ions_part_pm_per_V": 0.27, "clamped_permittivity_along_the_field": 5.75, "vibrations_that_give_most": [{"frequency_cm-1": 99, "part_pm_per_V": 0.16, "kinetic_energy": "82% on K and 15% on F"}, {"frequency_cm-1": 150, "part_pm_per_V": 0.16, "kinetic_energy": "78% on K and 19% on F"}, {"frequency_cm-1": 128, "part_pm_per_V": -0.07, "kinetic_energy": "84% on K and 15% on F"}]}, "of_the_largest_n3r_over_the_permittivity": {"light_polarised": "at θ = 54° from z, at any φ", "field": "at θ = 47° from z and at the light's φ", "refractive_index": 1.383, "r_pm_per_V": 0.32, "electrons_part_pm_per_V": 0.05, "ions_part_pm_per_V": 0.27, "clamped_permittivity_along_the_field": 5.63, "vibrations_that_give_most": [{"frequency_cm-1": 150, "part_pm_per_V": 0.2, "kinetic_energy": "78% on K and 19% on F"}, {"frequency_cm-1": 99, "part_pm_per_V": 0.17, "kinetic_energy": "82% on K and 15% on F"}]}, "r_pm_per_V": {"r13": -0.3, "r51": -0.21, "r33": -0.15}, "electrons_parts_pm_per_V": {"r13": -0.06, "r51": -0.06, "r33": 0.06}, "ions_parts_pm_per_V": {"r13": -0.24, "r51": -0.16, "r33": -0.21}, "refractive_indices_for_light_polarised": {"across c": 1.386, "along c": 1.379}}, "measured": ["Measured on K2SiF6 (hieratite, Fm-3m): refractive index 1.34 (at 589 nm).", "Measured on K2SiF6 (I1_1 type, Fm-3m): refractive index 1.3391 (at 589 nm).", "Measured on K2SiF6 (Fm-3m): refractive index 1.339 (single crystal, at 589 nm, 298 K).", "Measured on K2SiF6 (hieratite, cubic, Fm-3m): refractive index 1.347 (at 589 nm).", "Measured on K2SiF6 (Fm-3m): refractive index 1.34 (at 589 nm)."], "ground_state": {"method": "r²SCAN", "program": "dft", "energy_above_hull_meV_per_atom": 0, "magnetic_order": "none"}, "notes_on_the_results": {"notes": ["The electrons' response keeps r²SCAN's own gap, which is about 8.6 eV on its k-mesh, though a mesh can miss the band edges. The cell is clamped, as above its acoustic resonances, so the part that a piezoelectric strain adds is left out.", "The product n³r is largest for about the same light and field as r."]}, "run_times": {"this_property": ["r²SCAN DFPT Raman tensors and χ⁽²⁾ with their ground state (18 atoms, 18 k-points, 48-point k-mesh for the density and further k-points of its own for the field's response): 27 s on 16 vCPUs (AMD EPYC).", "r²SCAN DFPT Γ-point phonons, permittivity and Born charges with their ground state (18 atoms, 48 k-points, further k-points of its own for the field's response): 27 s on 16 vCPUs (AMD EPYC).", "Together these used 14 vCPU-minutes."]}}